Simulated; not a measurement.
{"formula": "ZrO2", "space_group": "P2_1/c", "property": "Seebeck coefficient against doping and temperature", "of": {"carriers": "holes"}, "method": {"name": "Boltzmann equation at a constant relaxation time, on r²SCAN's bands with spin–orbit coupling", "program": "The DFT code and BoltzTraP2 26.3.1", "known_error": "In our only tests with gaps over 1 eV in r²SCAN, on three oxides and TiCoSb, whose gaps reach 2.2 eV, it fell short of all 14 measured coefficients, typically by a third."}, "notes": ["BoltzTraP2 interpolated the bands from 253 k-points that symmetry leaves distinct, and misses further points near the edges by about 1 meV.", "Each mass is that of one parabolic band with as many holes and the same conductivity or Seebeck coefficient.", "While one sign of carrier conducts, the coefficient depends on how the relaxation time changes with energy, and not on its length. The second set of values has scattering in proportion to the density of states, which in doped crystals missed measurements by more, nearly always falling short, and sometimes had the wrong sign.", "Doping only moves the Fermi level in the static crystal's bands, which is crude at 10²¹ per cm³. Phonon drag and polarons are left out, and whether the crystal can be so doped or so heated isn't calculated.", "The remaining notes are on the crystal's structure and ground state.", "The gap in r²SCAN is typically 20 to 30% too narrow, by our tests."], "caution": "Some of these results are doubtful; see the notes after them.", "structure": {"cell": {"a": 5.154, "b": 5.226, "c": 5.331, "beta": 99.41}, "sites": [["Zr", "4e", 0.2239, 0.0421, 0.2903], ["O", "4e", 0.0503, 0.7573, 0.0222], ["O", "4e", 0.4311, 0.1671, 0.6554]], "relaxed_in": "r²SCAN", "starting_structure": "a calculated one from the Open Quantum Materials Database"}, "values": {"net_doping_per_cm3": [1e+18, 1e+19, 1e+20, 1e+21], "seebeck_coefficient_microvolt_per_K": {"300 K": [687, 488, 293, 106], "600 K": [754, 555, 357, 161], "900 K": [792, 594, 395, 199]}, "seebeck_coefficient_with_scattering_by_density_of_states_microvolt_per_K": {"300 K": [636, 439, 253, 104], "600 K": [730, 532, 335, 143], "900 K": [762, 564, 366, 167]}, "seebeck_coefficient_by_axis_microvolt_per_K": {"best conducting": {"300 K": [695, 497, 300, 106], "600 K": [751, 553, 354, 154], "900 K": [783, 584, 386, 187]}, "second": {"300 K": [679, 481, 287, 107], "600 K": [750, 552, 354, 159], "900 K": [785, 587, 388, 191]}, "third": {"300 K": [640, 443, 249, 101], "600 K": [813, 616, 422, 269], "900 K": [907, 709, 512, 319]}}, "conductivity_over_relaxation_time_1e18_per_ohm_m_s": {"300 K": [0.011, 0.11, 1.1, 11], "600 K": [0.011, 0.11, 1.1, 11], "900 K": [0.01, 0.1, 1.0, 10]}, "conductivity_over_relaxation_time_by_axis_1e18_per_ohm_m_s": {"best conducting": {"300 K": [0.019, 0.19, 1.9, 20], "600 K": [0.019, 0.19, 1.9, 19], "900 K": [0.018, 0.18, 1.7, 17]}, "second": {"300 K": [0.013, 0.13, 1.3, 12], "600 K": [0.012, 0.12, 1.2, 12], "900 K": [0.011, 0.11, 1.1, 11]}, "third": {"300 K": [0.0015, 0.015, 0.14, 0.96], "600 K": [0.0014, 0.014, 0.14, 1.5], "900 K": [0.0021, 0.021, 0.21, 2.4]}}, "fermi_level_below_the_valence_band_top_eV": {"300 K": [-0.14, -0.08, -0.01, 0.08], "600 K": [-0.33, -0.21, -0.09, 0.06], "900 K": [-0.54, -0.36, -0.18, 0.02]}, "conductivity_mass_in_electron_masses": {"300 K": [2.5, 2.5, 2.5, 2.5], "600 K": [2.6, 2.6, 2.6, 2.6], "900 K": [2.7, 2.7, 2.7, 2.8]}, "seebeck_mass_in_electron_masses": {"300 K": [4.5, 4.5, 4.5, 3.9], "600 K": [3.7, 3.7, 3.7, 3.4], "900 K": [3.4, 3.4, 3.3, 3.2]}, "highest_power_factor_over_relaxation_time_1e10_W_per_m_K2_s": {"300 K": 14, "600 K": 28, "900 K": 40}, "doping_at_that_power_factor_per_cm3": {"300 K": 5e+20, "600 K": 9e+20, "900 K": 1e+21}, "seebeck_coefficient_at_that_power_factor_microvolt_per_K": {"300 K": 161, "600 K": 168, "900 K": 199}, "gap_of_these_bands_eV": 4.16}, "ground_state": {"method": "r²SCAN", "program": "dft", "energy_above_hull_meV_per_atom": 0, "magnetic_order": "none"}, "notes_on_the_results": {"notes": ["The bands have a gap of 4.16 eV, against a gap of 4.16 eV without spin–orbit coupling.", "Within 0.3 eV of their top, the valence bands have maxima at Γ (one valley) and at Γ (one valley, 0.19 eV lower).", "The values without an axis are for grains of all orientations side by side. In so low a symmetry the axes are the conductivity's principal ones, which are found anew at each doping and temperature. It can conduct under 5% as well along the third as it does at best, so the coefficient there is of little use.", "The highest power factor is sought among the dopings of 10¹⁷ to 10²¹ per cm³ that give the coefficient the carriers' own sign, and leave the Fermi level within 0.5 eV of the gap. At 900 K it is still rising at one of those limits.", "The remaining notes are on the crystal's structure and ground state.", "The crystal's relaxation moved far from the starting structure."]}, "run_times": {"this_property": ["r²SCAN+SOC single point with band energies, 2 runs (12 atoms, 72 k-points): 17 s (bands at 87 k-points) and 25 s (bands at 202 k-points) on 16 vCPUs (AMD EPYC).", "BoltzTraP2, band interpolation and Boltzmann transport (12 atoms, 11 bands, 253 irreducible k-points): 6 s on 4 vCPUs (AMD EPYC).", "BoltzTraP2, band interpolation and search for valleys (12 atoms, 11 bands, 253 irreducible k-points): 2 s on 4 vCPUs (AMD EPYC).", "Together these used 12 vCPU-minutes."]}}